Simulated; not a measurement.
{"formula": "CdAuO2", "space_group": "P-1", "property": "orbital make-up of the electronic states", "method": {"name": "r²SCAN, with Löwdin's projections of the states", "program": "our DFT code", "known_error": "In our tests on 61 crystals, our DFT code and VASP agreed within 0.05 eV on a centre and 1 point on a share nine times in ten, but another choice of orbitals often changes a share by 10 to 60% of itself, and typically moves a centre by 0.1 eV, or by 0.3 for an early metal's d and 0.7 for a metal's p."}, "notes": ["Our DFT code projects the states on free atoms' orbitals, made orthogonal by Löwdin's method, and our own script averages over energy, so counts and shares are approximate.", "A shell's centre is the mean energy of the middle 80% of its filled states, over all its element's atoms, and its marks are the means around their 10% and 90% points. Its count includes its share of the bonds, so a formally empty shell has one too.", "What a shell has below the lowest energy that is counted, as in the 2s bands of N, O and F, is left out, so its count can be short.", "In our tests against measurement (in arXiv:1505.05245 and arXiv:2007.11150), r²SCAN put the d states of Zn and Cd 1.6 to 3.2 eV too high.", "Energies are from the valence-band top, and states are counted down to −12 eV, or −17 for Cd 4d. A shell may have gaps between its marks, so its centre is a mean and needn't be a level. Weight in a distant band can pull a mark far out, and the centre too.", "The shares of the highest filled and the lowest empty state are means over any states that are degenerate with them. Those within 0.3 eV can differ, since a flatter band nearby can outweigh that state.", "The rest of the states lies in shells that aren't named, such as most elements' outer s, or in no orbital, as between the atoms. Most metals' empty p shells aren't projected on, so their neighbours' counts and shares take in part of that weight.", "These states are calculated without spin–orbit coupling, which would split Au 5d.", "The remaining notes are on the crystal's structure and ground state.", "The gap of an oxide of Zn, Cd, In or tetravalent Sn in r²SCAN is often half the real one."], "caution": "The crystal's structure or ground state is in some doubt; see the notes after the results.", "structure": {"cell": {"a": 4.059, "b": 5.499, "c": 5.989, "alpha": 64.34, "beta": 73.79, "gamma": 86.64}, "sites": [["Cd", "2i", 0.2258, 0.7301, 0.53], ["Au", "1a", 0, 0, 0], ["Au", "1e", 0.5, 0.5, 0], ["O", "2i", 0.1814, 0.1611, 0.1913], ["O", "2i", 0.2188, 0.2806, 0.6413]], "relaxed_in": "r²SCAN", "starting_structure": "a calculated one from the Materials Project"}, "values": {"filled_shells": {"Cd 4d": {"electrons_per_atom": 9.9, "centre_eV": -7.13, "lower_mark_eV": -7.7, "upper_mark_eV": -5.4}, "Au 5d": {"electrons_per_atom": 9.1, "centre_eV": -3.29, "lower_mark_eV": -6.1, "upper_mark_eV": -1.1}, "O 2p": {"electrons_per_atom": 5.1, "centre_eV": -3.2, "lower_mark_eV": -6.9, "upper_mark_eV": -0.7}}, "shares_within_0.3_eV_of_the_valence_band_top_percent": {"O 2p": 61, "Au 5d": 31, "Cd 4d": 4, "the rest": 4}, "shares_within_0.3_eV_of_the_conduction_band_bottom_percent": {"Au 5d": 33, "O 2p": 33, "Cd 4d": 1, "the rest": 34}, "shares_of_the_highest_filled_state_percent": {"O 2p": 65, "Au 5d": 27, "Cd 4d": 5, "the rest": 3}, "shares_of_the_lowest_empty_state_percent": {"Au 5d": 33, "O 2p": 29, "the rest": 38}}, "ground_state": {"method": "r²SCAN", "program": "our DFT code", "energy_above_hull_meV_per_atom": 53, "magnetic_order": "none"}, "notes_on_the_results": {"notes": ["The remaining notes are on the crystal's structure and ground state.", "Learned potentials relaxed some other structures of this formula and put them higher, and DFT didn't calculate them, so one may still be lower."]}, "run_times": {"this_property": ["Our DFT code, r²SCAN single point with density of states (8 atoms, 175 k-points, 1,694-point k-mesh for the density of states): 30 s on 16 vCPUs (Intel Xeon)."]}}